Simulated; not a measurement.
{"formula": "Ca2SnRuO6", "space_group": "P2_1/c", "property": "Bader charges", "method": {"name": "r²SCAN, with Bader's analysis of the density", "program": "our DFT code", "known_error": "In our tests on over 100 crystals, our DFT code's and VASP's mean charges of an element differed by 0.01 e in the median, and by about 0.3 e at most, in perchlorates, where our DFT code's match a calculation with all the electrons."}, "notes": ["A Bader charge is not an oxidation state: in a salt it's usually smaller, and in an alloy it also counts how the atoms share the space.", "Our own script averages the atoms' charges, and gives any maximum of the density on a bond between two like atoms of a non-metal or metalloid to those atoms.", "The values leave out spin–orbit coupling.", "The remaining notes are on the crystal's structure and ground state.", "The magnetic orders were compared without spin–orbit coupling, which is strong on Ru, and can change which is lowest.", "r²SCAN can choose the wrong magnetic order, or give one to a crystal that really has none."], "caution": "The crystal's structure or ground state is in some doubt; see the notes after the results.", "structure": {"cell": {"a": 5.424, "b": 5.639, "c": 9.441, "beta": 124.23}, "sites": [["Ca", "4e", 0.2655, 0.0562, 0.7504], ["Sn", "2a", 0, 0, 0], ["Ru", "2d", 0.5, 0, 0.5], ["O", "4e", 0.1494, 0.0385, 0.2521], ["O", "4e", 0.2583, 0.6965, 0.0499], ["O", "4e", 0.3586, 0.2035, 0.0559]], "relaxed_in": "r²SCAN", "starting_structure": "a calculated one from the Alexandria database"}, "values": {"mean_charges_e": {"Ca": 1.6, "Sn": 2.53, "Ru": 1.87, "O": -1.27}, "mean_basin_volumes_Å3": {"Ca": 11.3, "Sn": 9.8, "Ru": 10.8, "O": 12.7}}, "ground_state": {"method": "r²SCAN", "program": "our DFT code", "energy_above_hull_meV_per_atom": 39, "magnetic_order": "antiferromagnetic"}, "notes_on_the_results": {"notes": ["The remaining notes are on the crystal's structure and ground state.", "Without a U, the gap in r²SCAN of a compound with moments on an open d shell can be several times too narrow."]}, "run_times": {"this_property": ["Our DFT code, r²SCAN single point with Bader charges (20 atoms, 160 k-points, spin-polarised): 61 s on 16 vCPUs (AMD EPYC)."]}}